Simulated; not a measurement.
{"what": "The least recoil energy that knocks C off a surface, as in sputtering and in the ion step of plasma atomic layer etching", "surface": "bare WC(0001), ending in W", "kick": "It's given to the C atom, along the outward normal.", "series": "Other records change the material, its ending, the modifier, its coverage, the kicked atoms or the angle.", "method": "Born–Oppenheimer molecular dynamics in plane-wave PAW DFT, with r²SCAN in VASP, a cutoff of 400 eV and no dipole correction. It has a shifted 2×2 mesh, Gaussian smearing of 0.2 eV, whose free energy it follows, and the PAW files C and W.", "search": "The kicked atoms are given one common velocity, and the rest start still, at 0 K. Velocity Verlet moves them on VASP's forces, with no thermostat and a time step that keeps each move under about 0.1 Å. As bonds stretch, the electrons are solved again from spin-polarised starts, and a lower state is taken. A trial near the threshold then goes back to about where that state became the lower. The energy that it still gains is added to the outward motion of the kicked atoms and their ligands. A trial ends once the leading atom has turned back, or has come clear, with whatever it carries, by 2.5 Å more than the covalent radii's sum and at least 4 Å, or by 0.8 Å less once it's over the whole slab and pulled by under 0.2 eV/Å. One that does neither in 1.6 ps or 700 steps, or that nears the slab's next image, counts as not leaving. One that is clear counts as leaving if it has energy to spare. That is its kinetic energy along the normal, less the binding that remains and the numerical drift of the total energy, of which a hot molecule, or one with atoms that weren't kicked, is charged only its rise's share. The binding comes from the slab and the fragment calculated apart, each neutral and as it stands. Kicks are tried until one that takes it off and one that doesn't lie within 6%. That assumes that a stronger kick never does less, which can fail where the atom runs into others or can take them with it. Where that seemed likely, a weaker kick was tried too.", "limits": "This is one site and one direction, and counts only the first flight. What leaves is taken to be neutral, and the electrons stay in their lowest state that was found. Their total spin is free to change, which a real flight may be too quick for, and would then cost more. There are no vibrations, which would spread the threshold, and no spin–orbit coupling, which would lower it for a heavy open-shell atom. It isn't the ion energy at which sputtering begins, since an ion passes on only part of its energy, and that has to be turned outwards.", "check_against_measurements": "Three thresholds in r²SCAN were checked against electron-beam damage. A threshold's largest part is the energy to free an atom, which was checked by 24 elements' cohesive energies, without zero-point or spin–orbit terms. In r²SCAN those are a mean of 0.36 eV (6%) off, and the differences between elements 0.51 eV (25%), of which 94% have the right sign. The three thresholds meet the marks that were set beforehand, and those differences miss theirs, of 20%. Neither check has a surface of this sort, so it's unchecked.", "slab": "W₄₈C₃₆, over 88 Å². The slab was cut from the bulk crystal, with 7 atomic layers, and W outermost on both sides. The lowest 3 are held at the bulk's places. Its lattice is r²SCAN+rVV10's, from our DFT code. Its free atoms were relaxed in r²SCAN in VASP, to a largest force of 0.02 eV/Å.", "threshold_in_r²SCAN": {"eV": 12.2, "between_eV": [11.92, 12.58], "found": "as the middle of those two kicks, to within 2.7%", "the_C_leaves_just_above_it_as": "C", "ratio_to_the_frozen_removal_energy": 1.17}, "doubts": ["Some of these results are doubtful; see the notes after them."], "the_kicked_atoms": {"about": "In r²SCAN, before the kick. Bonds are judged by distance, up to 1.25 times the covalent radii's sum, but none is counted between a compound's cations, and only one for an H on a non-metal. Bader's charges scatter by about 0.1 e between like atoms.", "kicked_mass_Da": 12.0, "depth_of_the_C_under_the_highest_atom_Å": 1.35, "bonds_to_the_rest_Å": {"C–W": [2.15, 2.15, 2.15, 2.21, 2.21, 2.21]}, "in_the_way": "Going straight, a kicked C would pass 1.68 Å from W 72. They're 2.15 Å apart at rest, and their covalent radii sum to 2.38. So it probably has to squeeze past, and the threshold may not be a measure of its bonds alone.", "Bader_charges_e": {"the_kicked_C": -1.23, "mean_of_the_atoms_that_hold_it": {"W": 0.93}}}, "frozen_removal_energy": {"about": "The energy to take the kicked atoms far away with every atom frozen, theirs and the slab's, as single points on the r²SCAN structure. The slab and the free atoms are each neutral, and each the lowest that a few starting spins led to. The other methods start from r²SCAN's electronic states, and only rVV10 has long-range dispersion. Nothing relaxes, so it's more than a desorption energy.", "eV": {"r²SCAN": 10.48, "r²SCAN+rVV10": 10.67, "PBEsol": 11.1, "RPBE": 9.75}, "the_methods": "agree that it costs energy", "spread_eV": 1.35, "spread_%_of_r²SCAN's": 12.9, "moments_in_r²SCAN_μB": {"free C": 2, "the slab that is left": 1.31}, "note": "The slab that is left has 0.0 μB in PBEsol and 0.7 μB in RPBE."}, "trials_in_r²SCAN": [{"kick_eV": 11.92, "outcome": "the C turned back", "after_fs": 128, "steps_calculated": 89, "highest_rise_Å": 5.27, "gained_by_changes_of_spin_state_eV": 0.01, "drift_of_the_total_energy_%_of_the_kick": 0.0}, {"kick_eV": 12.58, "outcome": "C leaves", "after_fs": 91, "steps_calculated": 78, "highest_rise_Å": 5.98, "kinetic_energy_along_the_normal_eV": 0.52, "binding_that_remains_eV": 0.12, "spare_eV": 0.45, "gained_by_changes_of_spin_state_eV": 0.01, "drift_of_the_total_energy_%_of_the_kick": -0.4}, {"kick_eV": 14.97, "outcome": "C leaves", "after_fs": 57, "steps_calculated": 76, "highest_rise_Å": 5.9, "kinetic_energy_along_the_normal_eV": 3.35, "binding_that_remains_eV": 0.11, "spare_eV": 3.22, "gained_by_changes_of_spin_state_eV": 0.01, "drift_of_the_total_energy_%_of_the_kick": 0.1}], "the_slowest_flight_that_left": {"about": "In r²SCAN, after the kick of 12.58 eV. The rise, the kinetic energy and the pull are along the normal, for the centre of mass of the kicked atoms with any ligands that hung on them, less any that have broken away. Their moment is that within the PAW spheres, which hold only part of it.", "columns": ["fs", "rise_Å", "kinetic_energy_eV", "the_cell's_potential_energy_eV", "pull_back_eV_per_Å", "moment_μB"], "rows": [[3.9, 0.54, 10.16, 2.42, 8.21, 0.0], [8.64, 1.06, 5.74, 6.69, 6.31, 0.0], [13.6, 1.51, 5.19, 6.62, -3.82, 0.0], [18.96, 2.06, 8.1, 3.05, -3.9, 0.0], [22.82, 2.51, 8.37, 2.71, 2.54, 0.0], [27.75, 3.04, 6.04, 5.17, 5.13, 0.0], [33.83, 3.57, 3.67, 7.65, 3.41, 0.67], [40.21, 4.01, 2.42, 9.0, 2.33, 0.86], [49.88, 4.54, 1.43, 10.19, 1.44, 0.97], [62.4, 5.07, 0.88, 11.02, 0.69, 1.0], [74.99, 5.51, 0.66, 11.42, 0.39, 1.01]], "hardest_pull_eV_per_Å": 9.04, "at_a_rise_of_Å": 0.8, "as_C_comes_clear": {"angle_from_the_normal_deg": 5, "kinetic_energy_of_its_sideways_motion_eV": 0.0, "kinetic_energy_of_the_slab_eV": 0.28, "largest_move_of_an_atom_of_the_slab_Å": 0.4}}, "least_energy_of_a_particle_that_could_give_the_kick": {"about": "By the kinematics of one elastic head-on collision, from the r²SCAN threshold. They hold only for one direct hit from behind the atom, as by an electron that has crossed a thin foil, and aren't thresholds for a plasma's ions.", "an_ion_eV": {"He": 16.3, "Ne": 13.1, "Ar": 17.2, "Kr": 27.9, "Xe": 39.9}, "an_electron_keV": 63.2}, "tests_of_the_method": {"The frozen removal energy in r²SCAN on a Γ-centred 3×3 mesh": {"eV": 10.52, "difference_eV": 0.04, "difference_%": 0.4}}, "structure": {"about": "In Å, with atoms counted from 0.", "cell": [[10.071, 0.0, 0.0], [-5.035, 8.721, 0.0], [0.0, 0.0, 22.5]], "symbols": ["W", "W", "W", "W", "W", "W", "W", "W", "W", "W", "W", "W", "C", "C", "C", "C", "C", "C", "C", "C", "C", "C", "C", "C", "W", "W", "W", "W", "W", "W", "W", "W", "W", "W", "W", "W", "C", "C", "C", "C", "C", "C", "C", "C", "C", "C", "C", "C", "W", "W", "W", "W", "W", "W", "W", "W", "W", "W", "W", "W", "C", "C", "C", "C", "C", "C", "C", "C", "C", "C", "C", "C", "W", "W", "W", "W", "W", "W", "W", "W", "W", "W", "W", "W"], "positions": [[-2.518, 4.361, 2.0], [-2.518, 7.268, 2.0], [0.0, 0.0, 2.0], [0.0, 2.907, 2.0], [0.0, 5.814, 2.0], [2.518, 1.454, 2.0], [2.518, 4.361, 2.0], [2.518, 7.268, 2.0], [5.035, 0.0, 2.0], [5.035, 2.907, 2.0], [5.035, 5.814, 2.0], [7.553, 1.454, 2.0], [-0.839, 4.361, 3.416], [-0.839, 7.268, 3.416], [1.678, 0.0, 3.416], [1.678, 2.907, 3.416], [1.678, 5.814, 3.416], [4.196, 1.454, 3.416], [4.196, 4.361, 3.416], [4.196, 7.268, 3.416], [6.714, 0.0, 3.416], [6.714, 2.907, 3.416], [-3.357, 5.814, 3.416], [-0.839, 1.454, 3.416], [-2.518, 4.361, 4.833], [-2.518, 7.268, 4.833], [0.0, 0.0, 4.833], [0.0, 2.907, 4.833], [0.0, 5.814, 4.833], [2.518, 1.454, 4.833], [2.518, 4.361, 4.833], [2.518, 7.268, 4.833], [5.035, 0.0, 4.833], [5.035, 2.907, 4.833], [5.035, 5.814, 4.833], [7.553, 1.454, 4.833], [-0.839, 4.361, 6.253], [-0.839, 7.268, 6.253], [1.679, 0.0, 6.253], [1.679, 2.907, 6.253], [1.679, 5.815, 6.253], [4.196, 1.454, 6.253], [4.196, 4.361, 6.253], [4.196, 7.268, 6.253], [6.714, 0.0, 6.253], [6.714, 2.907, 6.253], [-3.357, 5.815, 6.253], [-0.839, 1.454, 6.253], [-2.517, 4.361, 7.671], [-2.517, 7.268, 7.671], [0.0, 0.001, 7.671], [0.0, 2.908, 7.671], [0.0, 5.815, 7.671], [2.518, 1.454, 7.671], [2.518, 4.361, 7.671], [2.518, 7.268, 7.671], [5.036, 0.0, 7.671], [5.036, 2.908, 7.671], [5.036, 5.815, 7.671], [7.553, 1.454, 7.671], [-0.84, 4.36, 9.107], [-0.84, 7.267, 9.107], [1.678, -0.001, 9.107], [1.678, 2.906, 9.107], [1.678, 5.813, 9.107], [4.195, 1.453, 9.107], [4.196, 4.36, 9.107], [4.195, 7.267, 9.107], [6.713, -0.001, 9.107], [6.713, 2.906, 9.107], [-3.358, 5.813, 9.107], [-0.84, 1.453, 9.107], [-2.518, 4.361, 10.458], [-2.518, 7.268, 10.457], [0.0, 0.0, 10.458], [0.0, 2.907, 10.457], [0.0, 5.814, 10.457], [2.518, 1.454, 10.457], [2.518, 4.361, 10.458], [2.518, 7.268, 10.457], [5.035, 0.0, 10.458], [5.035, 2.907, 10.457], [5.035, 5.814, 10.457], [7.553, 1.454, 10.457]], "held_atoms": [0, 1, 2, 3, 4, 5, 6, 7, 8, 9, 10, 11, 12, 13, 14, 15, 16, 17, 18, 19, 20, 21, 22, 23, 24, 25, 26, 27, 28, 29, 30, 31, 32, 33, 34, 35], "kicked_atoms": [60], "direction_of_the_kick": [0, 0, 1], "moves_of_over_0.2_Å_by_the_end_of_the_trial_at_12.58_eV": {"C 60": [0.1, 0.15, 5.98], "W 72": [-0.35, 0.0, 0.18], "W 75": [0.18, -0.31, 0.18], "W 76": [0.18, 0.3, 0.19]}}, "notes_on_the_results": {"doubts": ["r²SCAN gives this metal's slab magnetic moments once the kicked atoms are gone, which the real one probably lacks."]}, "run_times": ["r²SCAN relaxation in VASP (84 atoms): 822 s on 32 vCPUs (AMD EPYC).", "single point in VASP (r²SCAN), 6 runs (83 to 84 atoms): 235 to 1,668 s each on 32 vCPUs (AMD EPYC, Intel Xeon).", "single points of a free atom or molecule in VASP, in several spin states (r²SCAN) (1 atoms): 94 s on 16 vCPUs (AMD EPYC).", "a leg of a r²SCAN trajectory in VASP, 9 runs (84 atoms): 831 to 5,725 s each on 32 vCPUs (AMD EPYC, Intel Xeon).", "single points in VASP (r²SCAN, r²SCAN+rVV10, PBEsol, RPBE), 2 runs (83 to 84 atoms): 379 to 563 s each on 32 vCPUs (AMD EPYC).", "single points of a free atom or molecule in VASP, in several spin states (r²SCAN, r²SCAN+rVV10, PBEsol, RPBE) (1 atoms): 43 s on 16 vCPUs (AMD EPYC).", "r²SCAN single point in VASP, with Bader's charges by critic2 (84 atoms): 221 s on 32 vCPUs (Intel Xeon)."]}